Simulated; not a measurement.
{"formula": "Cr2N", "space_group": "P-31m", "property": "surface energy and work function", "of": {"face": "(1 1 -2 1)", "termination": "half a plane of N, with 3 Cr at 0.91 Å beneath it as cut"}, "method": {"name": "r²SCAN on a slab", "program": "dft", "known_error": "In our r²SCAN tests on four faces of Fe and Ni, work functions were 0.25 to 1.0 eV too low, and Fe's mean surface energy matched measurement; other magnets' are untested."}, "notes": ["The slab was started in the crystal's magnetic order, and no other was tried at the face.", "The surface stress is rough: in our test on one face of a metal, it went from 0.8 to 1.9 N/m with the mesh and the thickness.", "The moments are sizes, for each element's outermost atoms, however deep those lie. Each is within a sphere whose radius is about 0.4 of its atom's shortest bond, so a change in that bond at the face changes the value by that alone.", "The cut leaves half of one plane on each side, and a face that ends in a whole plane can have very different values.", "The cut breaks 48.3 Cr–Cr (2.65 to 2.91 Å) and 16.1 Cr–N (1.97 to 1.99 Å) bonds per nm², for the two new faces together.", "The slab is bare and stoichiometric. A learned potential (PET-OMat) chose its cut and starting positions, from which r²SCAN relaxed it. A reconstruction may have been missed, and no other thickness was tried.", "The remaining notes are on the crystal's structure and ground state.", "A real form can lie above another if it is made at high pressure or temperature. DFT can also misrank two forms, as r²SCAN puts rutile above anatase, and hcp Co above bcc.", "r²SCAN can give a metal moments that are too large, or that the real one lacks, and can choose the wrong order.", "r²SCAN puts the magnetic metals Cr, Fe and Co too low in energy beside many of their compounds, so this crystal's energy above the hull may be too high."], "caution": "The crystal's structure or ground state is in some doubt; see the notes after the results.", "structure": {"cell": {"a": 4.852, "c": 4.534}, "sites": [["Cr", "6k", 0.3352, 0, 0.2455], ["N", "1a", 0, 0, 0], ["N", "2d", "1/3", "2/3", 0.5]], "relaxed_in": "r²SCAN", "starting_structure": "a measured one from the Crystallography Open Database", "slab": {"atoms": 90, "thickness_A": 10.6, "surface_cell": {"a": 6.71, "b": 13.21, "gamma": 78.6}}}, "values": {"surface_energy_J_per_m2": 1.73, "work_function_eV": 4.53, "tensile_surface_stress_averaged_over_directions_N_per_m": 0.3, "outer_atoms_move_out_from_slab_middle_A": {"N": -0.25}, "moment_within_spheres_of_topmost_atoms_μB": {"Cr": {"least": 1.8, "greatest": 2.64}}, "their_moment_within_spheres_in_the_crystal_μB": {"Cr": 1.9}}, "measured": ["Measured on Cr2N (P-31m): work function 3.45 eV (film, ion-plasma coating, glow-discharge cleaned, contact potential difference).", "Measured on Cr2N (P-31m): work function 3.45 eV (film, 298 K, ion-plasma coating on steel, glow-discharge cleaned, contact potential difference)."], "ground_state": {"method": "r²SCAN", "program": "dft", "energy_above_hull_meV_per_atom": 138, "magnetic_order": "antiferromagnetic"}, "notes_on_the_results": {"notes": ["Another cut of this face gives 1.75 J/m², as the mean of its two sides.", "The remaining notes are on the crystal's structure and ground state.", "Another structure of this formula, one built by analogy with a form of Mn₂N, in space group Pbcn, lies 11 meV per atom below the crystal.", "In its magnetic order, a distortion strains the crystal by up to 1.1% and shifts atoms by up to 0.08 Å, which is averaged out in the structure that is given."]}, "run_times": {"this_property": ["The learned potential PET-OMat, first guess at the structure, which DFT may not use (18 atoms): 8 s on 4 vCPUs (AMD EPYC).", "The learned potential PET-OMat, screening and relaxations of candidate slabs, 4 runs: from 42 s (at most 96 atoms, 1 face) to 3.4 min (at most 96 atoms, 10 faces) on 16 vCPUs, summing to 7.8 min.", "r²SCAN relaxation in a fixed cell, 6 runs (spin-polarised, cell with vacuum): from 19 min (36 atoms, 64 k-points, 9 steps) to 2.2 h (90 atoms, 18 k-points, 7 steps) on 16 vCPUs (AMD EPYC), summing to 6.0 h.", "r²SCAN single point, 3 runs (spin-polarised, cell with vacuum): from 12 min (72 atoms, 72 k-points) to 51 min (90 atoms, 45 k-points) on 32 vCPUs, summing to 1.7 h.", "r²SCAN single point, 7 runs (spin-polarised): from 59 s (18 atoms, 1,260 k-points) to 33 min (36 atoms, 144 k-points, cell with vacuum) on 16 vCPUs (AMD EPYC), summing to 66 min.", "Together these used 172 vCPU-hours.", "These runs were for 6 cuts of its faces together."]}}